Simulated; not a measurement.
{"formula": "La2Pt2Ag", "space_group": "P4/mbm", "property": "Bader charges", "method": {"name": "r²SCAN, with Bader's analysis of the density", "program": "our DFT code", "known_error": "In our tests on over 100 crystals, our DFT code's and VASP's mean charges of an element differed by 0.01 e in the median, and by about 0.3 e at most, in perchlorates, where our DFT code's match a calculation with all the electrons."}, "notes": ["A Bader charge is not an oxidation state: in a salt it's usually smaller, and in an alloy it also counts how the atoms share the space.", "Our own script averages the atoms' charges, and gives any maximum of the density on a bond between two like atoms of a non-metal or metalloid to those atoms.", "Electrons between the atoms, as in an electride, count as an atom's unless the density has a maximum there.", "The values leave out spin–orbit coupling."], "values": {"mean_charges_e": {"La": 1.57, "Pt": -1.35, "Ag": -0.43}, "mean_basin_volumes_Å3": {"La": 21.2, "Pt": 26.6, "Ag": 25.8}}, "structure": {"cell": {"a": 7.889, "c": 3.896}, "sites": [["La", "4g", 0.1706, 0.6706, 0], ["Pt", "4h", 0.368, 0.868, 0.5], ["Ag", "2b", 0, 0, 0.5]], "relaxed_in": "r²SCAN", "starting_structure": "a calculated one from the Alexandria database"}, "ground_state": {"method": "r²SCAN", "program": "our DFT code", "energy_above_hull_meV_per_atom": 20, "magnetic_order": "none"}, "run_times": {"this_property": ["Our DFT code, r²SCAN single point with Bader charges (10 atoms, 400 k-points): 34 s on 4 vCPUs (AMD EPYC)."]}}